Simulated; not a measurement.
{"formula": "Fe2CrSi", "space_group": "Fm-3m", "property": "effective masses", "method": {"name": "r²SCAN without spin–orbit coupling or phonons, as the bare bands' conductivity masses, averaged over each edge's carriers at 300 K", "program": "The DFT code and BoltzTraP2 26.3.1", "known_error": "We have no test on magnets, whose masses depend strongly on the functional."}, "notes": ["The distance to the next band is the least at one k-point, among the states within 0.1 eV of the edge.", "The masses are averaged over magnetic domains.", "The moments are held in their order, which a real crystal may have lost at 300 K. Another order, even of nearly the same energy, can halve or double a heavy mass.", "The remaining notes are on the crystal's structure and ground state.", "r²SCAN puts the magnetic metals Cr, Fe and Co too low in energy beside many of their compounds, so one that has been made can seem unstable, most of all where that element is among its competing phases.", "In an intermetallic compound, boride, carbide or silicide of a transition metal, the gap in r²SCAN can be too wide as well as too narrow.", "r²SCAN can choose the wrong magnetic order, or give one to a crystal that really has none."], "caution": "Some of these results are doubtful; see the notes after them.", "structure": {"cell": {"a": 5.573}, "sites": [["Fe", "8c", 0.25, 0.25, 0.25], ["Cr", "4a", 0, 0, 0], ["Si", "4b", 0.5, 0.5, 0.5]], "relaxed_in": "r²SCAN", "starting_structure": "a calculated one from the Materials Cloud three-dimensional crystals database, as copied in the data set Massive Atomic Diversity"}, "values": {"electron_mass_mₑ": 2.8, "electron_density_of_states_mass_mₑ": 8.9, "effective_density_of_conduction_states_at_300_K_per_cm3": 6.7e+20, "distance_to_the_next_conduction_band_of_its_spin_eV": 0.23, "hole_mass_mₑ": 3.0, "hole_density_of_states_mass_mₑ": 6.3, "effective_density_of_valence_states_at_300_K_per_cm3": 3.9e+20, "distance_to_the_next_valence_band_of_its_spin_eV": 0.0}, "ground_state": {"method": "r²SCAN", "program": "dft", "energy_above_hull_meV_per_atom": 121, "magnetic_order": "antiferromagnetic"}, "notes_on_the_results": {"notes": ["Two bands of one spin meet at the valence top, to within 5 meV.", "The gap of these bands, 0.32 eV, is well under HSE06's, 0.63, but HSE06 can overstate the gaps of such compounds, so either may be the nearer.", "The real crystal may be a metal, without these band edges.", "The magnetic cell is twice as large as the crystal's primitive cell. That folds the bands, so the next band can be the same one, brought from another wavevector.", "The remaining notes are on the crystal's structure and ground state.", "In its magnetic order, a distortion shifts atoms by up to 0.02 Å, which is averaged out in the structure that is given.", "The search for the ground state also went on from the structure and moments of another calculation of this crystal, which had ended lower than its usual starts, and whose times aren't counted here. That calculation began from its own structure, in space group Fm-3m, which may have been a measured one."]}, "run_times": {"this_property": ["r²SCAN single point with band energies, 6 runs (8 atoms, 500 k-points, spin-polarised): from 32 s (bands at 1 k-point) to 80 s (bands at 320 k-points) on 4 vCPUs (Intel Xeon), summing to 5.8 min.", "BoltzTraP2, band interpolation and Boltzmann transport (8 atoms, 16 bands, 363 irreducible k-points): 19 s on 4 vCPUs (AMD EPYC).", "Together these used 25 vCPU-minutes."]}}